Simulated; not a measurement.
{"formula": "Cs2MgHF3", "space_group": "Immm", "property": "refractive index and optical absorption", "method": {"name": "r²SCAN by independent particles, moved to HSE06's gap, without excitons, local fields, phonons or spin–orbit coupling", "program": "dft", "known_error": "In our tests on 54 crystals with direct gaps over 1.2 eV, it missed the refractive index measured below the gap by 3% on average, while Abbe numbers were about a quarter too high, and absorption near the edge was often only half the measured."}, "notes": ["The onsets rest on HSE06's gap, which is too narrow in such halides, and leave out excitons, which lower a real edge and so take back part of that error. In our tests on five, that gap lay from 1.5 eV under the measured edge of absorption to 0.3 above it.", "Coordinates of k are in the reciprocal axes of the conventional cell.", "The remaining notes are on the crystal's structure and ground state.", "The gap in r²SCAN is typically 20 to 30% too narrow, by our tests."], "structure": {"cell": {"a": 4.17, "b": 4.248, "c": 14.714}, "sites": [["Cs", "4i", 0, 0, 0.3498], ["Mg", "2a", 0, 0, 0], ["H", "2d", 0.5, 0, 0.5], ["F", "2b", 0, 0.5, 0.5], ["F", "4i", 0, 0, 0.134]], "relaxed_in": "r²SCAN", "starting_structure": "a calculated one from the Alexandria database"}, "values": {"refractive_index_at_long_wavelengths": 1.59, "electronic_permittivity": 2.52, "refractive_index_at_589_nm": 1.6, "refractive_index_at_589_nm_by_polarisation": {"along a": 1.61, "along b": 1.6, "along c": 1.61}, "birefringence_at_long_wavelengths": 0.003, "birefringence_at_589_nm": 0.005, "abbe_number": 54, "onset_of_direct_absorption_at_1_per_μm_eV": 6.34, "onset_above_band_gap_eV": 0.61, "onset_of_direct_absorption_at_10_per_μm_eV": 6.53, "direct_absorption_at_589_nm_per_μm": 0, "efficiency_of_an_ideal_solar_cell_0.5_μm_thick_by_direct_absorption_percent": 0.0}, "ground_state": {"method": "r²SCAN", "program": "dft", "energy_above_hull_meV_per_atom": 23, "magnetic_order": "none"}, "notes_on_the_results": {"notes": ["Every transition is moved up by 0.78 eV, which makes the least direct gap 6.32 eV, as in HSE06. The band gap in HSE06 is 5.73 eV, and without phonons nothing is absorbed between the two.", "The transition across r²SCAN's least direct gap, at a point near k = (0, 0, 0.73), is weak: its Kane energy 2|p|²/m is 0.74 eV, as a mean over polarisations (0.00 along a, 0.00 along b and 2.2 along c). The first transition at that point whose mean Kane energy is 1 eV or more lies 0.51 eV higher.", "The polarisations' onsets lie close together: their spread, from where one reaches 1 per μm to where all do, is 0.06 eV.", "Up to 13 eV, the mean ε₂, smoothed by 0.1 eV, has peaks of 2.3 at 6.9 eV, 1.0 at 7.7 eV and 2.2 at 10.2 eV."]}, "run_times": {"this_property": ["HSE06 single point with band energies (7 atoms, 64 k-points, bands at 7 k-points): 8 s on 16 vCPUs (Intel Xeon).", "r²SCAN single point with independent-particle optics (7 atoms, 147 k-points, 54 bands, k·p interpolation between the k-points): 21 s on 4 vCPUs (Intel Xeon).", "r²SCAN single point with independent-particle optics (7 atoms, 147 k-points, 1 k-point for the optics, 18 empty bands): 8 s on 4 vCPUs (Intel Xeon).", "Together these used 4.1 vCPU-minutes."]}}